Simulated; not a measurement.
{"formula": "Ni", "space_group": "Fm-3m", "property": "sound speeds, the Debye temperature, and rough estimates of the thermal conductivity", "method": {"name": "Christoffel's equation for sound, starting from the crystal as relaxed in r²SCAN", "program": "dft", "run_in": "r²SCAN", "by_quantity": ["Debye temperature, longitudinal speed of sound, transverse speed of sound: r²SCAN, from the elastic constants"], "in_general": "The elastic constants, from strained cells in the ground state's own method, give the speeds and the Debye temperature. Cahill's model gives the conductivity of a glass, and Slack's formula a rough one for the crystal, with no scattering calculated and the anharmonicity guessed from Poisson's ratio. In our test on 51 measured crystals, with r²SCAN's elastic constants, Slack's was typically off by a factor of 2.6, either way. The ground state's own program gives the stresses. Our own scripts fit the elastic constants to them, and apply the published formulas."}, "values": {"longitudinal_sound_speed_of_a_polycrystal_in_km/s": 6.27, "shear_sound_speed_of_a_polycrystal_in_km/s": 3.42, "Debye_mean_of_the_sound_speeds_in_km/s": 3.77, "highest_sound_speed_in_any_direction_in_km/s": 6.7, "lowest_sound_speed_in_any_direction_in_km/s": 2.72, "acoustic_impedance_of_a_polycrystal_in_MRayl": 58.0, "Debye_temperature_from_the_elastic_constants_in_K": 513, "least_lattice_thermal_conductivity_at_300_K_by_Cahill's_model_in_W/(m_K)": 1.25, "lattice_thermal_conductivity_at_300_K_by_Slack's_formula_in_W/(m_K)": null}, "structure": {"cell": {"a": 3.478}, "sites": [["Ni", "4a", 0, 0, 0]], "relaxed_in": "r²SCAN", "starting_structure": "a measured one from the Crystallography Open Database"}, "notes_on_the_results": {"notes": ["Sound, from the elastic constants by the DFT code's r²SCAN: in a polycrystal 6.27 km/s lengthwise and 3.42 in shear, from a bulk modulus of 219 GPa, a shear modulus of 108 GPa and a density of 9.26 g/cm³. Its acoustic impedance is 58.0 MRayl.", "The three waves' speeds in km/s are 5.79, 3.99 and 3.99 along a. Over all directions they range from 2.72 to 6.70.", "Debye temperature: 513 K, from a mean speed of 3.77 km/s, which is over the single crystal's directions and weights the slowest waves most.", "Cahill's model gives 1.25 W/(m K) at 300 K for the conductivity that its lattice would have as a glass, which is roughly the least that it could have.", "In r²SCAN it is a metal, whose electrons carry and scatter heat, so Slack's estimate is left out."]}, "run_times": {"this_calculation": ["r²SCAN relaxation in a fixed cell for the elastic constants, 2 runs (1 atom, 33×33×33 k-mesh, spin-polarised, 1 step): 24 to 33 s each on 16 vCPUs (AMD EPYC).", "r²SCAN relaxation in a fixed cell for the elastic constants (1 atom, 33×33×33 k-mesh, spin-polarised, 1 step): 18 s on 4 vCPUs (AMD EPYC).", "Together these used 16 vCPU-minutes."]}}